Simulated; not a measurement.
{"formula": "BaVO2(AsO4)", "space_group": "P2_1/c", "property": "elastic stiffness", "method": {"name": "r²SCAN, from the stresses under strains of about 1% with the atoms relaxed, at 0 K", "program": "dft", "known_error": "In our tests of r²SCAN on semiconductors and insulators without moments, the bulk modulus was typically 6% from the measured one (167 crystals), and the shear modulus 4%, mostly too high (57)."}, "notes": ["The constants are the independent ones, in Voigt's notation, with x along a and y in the plane of a and b.", "The first three moduli are a polycrystal's, as Hill's means of Reuss's and Voigt's bounds, and they give the sound speeds and the Debye temperature. The hydrostatic bulk modulus is a single crystal's, in the limit of zero pressure. The minimum conductivity is Cahill's estimate of what vibrations alone would carry in the same solid fully disordered, at high temperature, and isn't the crystal's.", "An elastically stable crystal can still have unstable vibrations.", "The remaining notes are on the crystal's structure and ground state.", "In our tests on thirteen oxides of pentavalent V, the gap in r²SCAN was from 13% narrower than the measured one to 30% wider, and more often wider."], "values": {"bulk_modulus_GPa": 64.5, "shear_modulus_GPa": 30.9, "young_modulus_GPa": 79.9, "poisson_ratio": 0.29, "elastically_stable": true, "elastic_constants_GPa": {"C11": 65.8, "C12": 42.2, "C13": 51.0, "C22": 147, "C23": 49.2, "C33": 124, "C44": 36.8, "C55": 36.5, "C66": 28.0, "C15": 2.7, "C25": 0.9, "C35": 0.7, "C46": 8.9}, "density_g_per_cm3": 4.56, "hydrostatic_bulk_modulus_GPa": 60.0, "bulk_modulus_bounds_GPa": [60.0, 69.1], "shear_modulus_bounds_GPa": [28.5, 33.2], "universal_anisotropy_index": 0.97, "bulk_over_shear_modulus": 2.09, "young_moduli_along_x_y_z_GPa": [40.9, 116, 82.5], "linear_compressibilities_along_x_y_z_per_TPa": [11.9, 2.7, 2.11], "longitudinal_sound_speed_km_per_s": 4.81, "transverse_sound_speed_km_per_s": 2.6, "mean_sound_speed_km_per_s": 2.9, "debye_temperature_K": 354, "minimum_lattice_thermal_conductivity_W_per_m_K": 0.94}, "structure": {"cell": {"a": 5.743, "b": 10.223, "c": 8.913, "beta": 90.78}, "sites": [["Ba", "4e", 0.1443, 0.1947, 0.0869], ["V", "4e", 0.3465, 0.5908, 0.0862], ["As", "4e", 0.3461, 0.6148, 0.7198], ["O", "4e", 0.1037, 0.6381, 0.1602], ["O", "4e", 0.1063, 0.5786, 0.6229], ["O", "4e", 0.2857, 0.6761, 0.8941], ["O", "4e", 0.3092, 0.0621, 0.5225], ["O", "4e", 0.4759, 0.2273, 0.8586], ["O", "4e", 0.4876, 0.0326, 0.2345]], "relaxed_in": "r²SCAN", "starting_structure": "a calculated one from the Materials Project"}, "ground_state": {"method": "r²SCAN", "program": "dft", "energy_above_hull_meV_per_atom": 0, "magnetic_order": "none"}, "run_times": {"this_property": ["r²SCAN relaxation in a fixed cell for the elastic constants, 4 runs (36 atoms, 45 k-points, 7 steps): 24 to 74 s each on 16 vCPUs, summing to 3.0 min.", "r²SCAN relaxation in a fixed cell for the elastic constants, 3 runs (36 atoms, 45 k-points, 7 steps): 4 to 5 s each on one H100 GPU, summing to 14 s.", "r²SCAN relaxation in a fixed cell for the elastic constants, 2 runs (36 atoms, 45 k-points): 87 s (6 steps) and 3.1 min (4 steps) on 4 vCPUs.", "Together these used 65 vCPU-minutes and 14 s of an H100."]}}